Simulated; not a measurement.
{"film": "amorphous In–Ga–Zn oxide (In:Ga:Zn = 3:1:2)", "defect": "an oxygen vacancy", "method": "Plane-wave PAW DFT in VASP 6.6.1, with the potentials In_d, Ga_d_GW, Zn, O and H, at 450 eV, in a periodic amorphous cell of about 72 metal atoms, made self-consistent at the one k-point (¼, ¼, ¼). Each run begins with a rough one in PBEsol, which in a charged cell gives a BRMIX warning, as it starts from neutral atoms. Every run is a single point at a structure that r²SCAN relaxed in our DFT code, in a cell that a learned potential had quenched. A defect's structure is a minimum from a search about one site. It needn't be the lowest there, nor its charge the stable one. The cell has one defect for about 100 O, and a uniform background cancels any charge. Its O are matched to the perfect film's by the least movement, which also names any vacant site, and a distance from the defect is from the nearest of that site and its H. The O K edge is the absorption of X-rays by one O's 1s electron, in the dipole approximation, as the mean of three polarisations. The cell is made self-consistent, without spin, with a whole 1s electron or half of one taken from that O and from the cell, in the meta-GGA r²SCAN or LAK. With that density held, the empty levels are found at four special k-points. A line's energy is its level, plus the cost in total energy of the whole hole in the same functional, plus one constant for each method, which puts crystalline ZnO's highest peak at 537.6 eV, the median of seven published spectra, which span 1.1 eV. Lines are Gaussians, 1 eV wide at half height, and there are no vibrations or excitations of a second electron. Everything is for 528 to 548 eV. The edge is where the cross-section first reaches 0.25 Mb, the mean energy is weighted by it, and a peak is a maximum that stands out by 3% of the highest. An initial-state shift is the depth of r²SCAN's 1s level with no hole, less the mean in the perfect cell. For that, the levels of the half of the atoms that lie furthest from the defect are aligned with the perfect cell's. The O is the hydroxyl's, or at a vacancy the one within 4 Å whose level the vacancy changes most, up or down. It's compared with the O at the same site of the perfect film. A film's spectrum would be the mean over all its O. The initial-state shifts aren't corrected for the charged defect's periodic images or background. In, Ga and Zn count as bonded to O within 2.65, 2.35 and 2.5 Å, and to H within 2.45, 2.2 and 2.25, and H to O within 1.3.", "film's_making": "The film is modelled by 7 cubic, periodic and stoichiometric cells of 168 atoms, with no surface and no hydrogen of their own. A learned potential cooled each from a melt, at 10 K/ps from 1,900 to 700 K, at no pressure. 1 more of this film's cells was dropped for beginning to crystallise. r²SCAN relaxed the cells to zero pressure, though a cube keeps a shear stress of about 1 GPa, and aged them: it put a vacancy (neutral, and +2) or a proton at each O, or a hydride beside each metal atom, relaxed, undid that and relaxed again, and kept any form that was over 0.04 eV lower with no O–O or metal–metal bond. A wider search can still find lower ones. A sputtered or ALD film isn't made so, and its structure may differ.", "known_errors": "At three sites in r²SCAN with a whole hole, a 3×3×3 mesh in place of the four k-points changed the cross-section by 1% on average, and moved the edge and peaks by at most 0.1 eV, though a faint peak can come or go. No larger cell was tried, and no second code has repeated a spectrum.", "lab_check": "Six measured peaks of crystalline β-Ga₂O₃, In₂O₃ and Mg(OH)₂ were compared with our nearest ones. On the scale that we had fixed beforehand, from the highest peaks of ZnO and MgO, r²SCAN's with a whole hole were 1.0 eV off on average, or 30% of the peaks' spacing, which misses our bar of 15%. That matched different peaks of MgO, so after seeing the spectra we set the scale here on ZnO alone. On it the miss is 0.5 eV (15%) with a whole hole in either functional, which is no fresh test. Half a hole does as well on the oxides, but gives no separate first peak in the hydroxide. The heights weren't checked, and we found no measured spectrum of a film like these or of a defect.", "series": "O K edges: oxygen vacancies in amorphous In–Ga–Zn oxide (In:Ga:Zn = 3:1:2)", "cell": {"name": "cell 5, site 86", "atoms_with_no_defect": "In36 Ga12 Zn24 O96", "side_Å": 13.01, "film's_density_g/cm³": 6.19}, "charge": "+2", "metals_about_the_vacant_site_in_the_perfect_film": "In4", "atoms_within_4_Å_of_the_defect_or_described_below,_by_their_numbers_in_this_cell,_xyz_in_Å": "the vacant site: 0.00 0.00 0.00; In 10: 0.52 -0.07 -1.93; O 122: -1.20 0.10 1.85; In 2: -1.91 1.22 0.28; In 32: 0.10 -1.52 1.87; O 110: -1.46 0.89 -1.70; In 21: 1.95 1.28 0.74; O 151: 0.05 2.36 1.04; O 94: 1.77 1.50 -1.33; O 119: 1.71 -0.17 2.19; O 166: -0.15 -1.99 -2.17; O 105: -0.96 -2.84 0.70; O 97: 1.65 -2.65 0.12; Ga 38: 0.04 -3.22 -0.82; O 107: 2.58 -1.03 -2.29; In 29: -0.56 1.69 3.15; O 83: 3.77 -0.07 0.03; O 153: -3.91 0.42 0.49", "about_this_form": ["The film doesn't go back once this defect is undone, so its changes include a lasting rearrangement."], "O": "atom 94", "is": "the most changed O within 4 Å", "neighbours_(and_how_many_O_each_metal_has)": "Zn at 2.02 Å (4 O), Zn at 2.02 Å (4 O), In at 2.08 Å (5 O), In at 2.10 Å (5 O)", "from_the_defect_Å": 2.67, "in_the_perfect_film": "Zn at 1.97 Å (4 O), Zn at 1.99 Å (4 O), In at 2.14 Å (6 O), In at 2.21 Å (5 O)", "moved_from_there_Å": 0.18, "initial-state_shift_in_r²SCAN_eV": 0.98, "of_which_the_change_from_the_perfect_film_eV": 0.65, "absorption_in_the_perfect_film": {"cross-section_in_Mb_at_every_0.5_eV_from_528_eV": {"r²SCAN, whole hole": "0.00 0.00 0.00 0.00 0.00 0.01 0.04 0.09 0.20 0.36 0.63 1.02 1.22 1.03 0.74 0.66 0.77 0.84 0.87 0.84 0.80 0.76 0.68 0.66 0.65 0.57 0.50 0.46 0.45 0.43 0.37 0.29 0.23 0.23 0.25 0.26 0.25 0.24 0.26 0.27 0.31", "r²SCAN, half a hole": "0.00 0.00 0.00 0.00 0.01 0.03 0.08 0.15 0.23 0.35 0.60 0.97 1.16 0.97 0.78 0.79 0.86 0.94 0.98 0.99 1.00 0.93 0.90 0.92 0.86 0.75 0.67 0.66 0.64 0.56 0.43 0.33 0.30 0.31 0.32 0.30 0.28 0.29 0.30 0.33 0.35", "LAK, whole hole": "0.00 0.00 0.00 0.00 0.00 0.01 0.04 0.10 0.21 0.37 0.65 1.03 1.21 1.02 0.73 0.65 0.75 0.82 0.84 0.81 0.75 0.72 0.66 0.63 0.61 0.54 0.47 0.43 0.43 0.42 0.36 0.29 0.24 0.23 0.25 0.26 0.25 0.24 0.26 0.28 0.30"}, "peaks_in_eV_(and_Mb)": {"r²SCAN, whole hole": "534.0 (1.22), 537.0 (0.87)", "r²SCAN, half a hole": "534.0 (1.16), 537.8 (1.01)", "LAK, whole hole": "533.9 (1.21), 537.0 (0.84)"}, "edge_eV": {"r²SCAN, whole hole": 532.18, "r²SCAN, half a hole": 532.1, "LAK, whole hole": 532.15}, "mean_energy_eV": {"r²SCAN, whole hole": 538.22, "r²SCAN, half a hole": 538.51, "LAK, whole hole": 538.19}}, "absorption_with_the_defect": {"cross-section_in_Mb_at_every_0.5_eV_from_528_eV": {"r²SCAN, whole hole": "0.00 0.00 0.00 0.00 0.02 0.15 0.31 0.26 0.27 0.39 0.55 0.76 0.83 0.69 0.65 0.73 0.83 0.83 0.80 0.84 0.84 0.81 0.76 0.66 0.56 0.46 0.44 0.48 0.53 0.51 0.46 0.46 0.41 0.31 0.25 0.23 0.25 0.27 0.28 0.30 0.30", "r²SCAN, half a hole": "0.00 0.00 0.00 0.00 0.06 0.22 0.34 0.36 0.38 0.41 0.56 0.76 0.77 0.68 0.71 0.87 0.94 0.86 0.87 0.93 0.97 1.01 0.94 0.84 0.70 0.61 0.61 0.67 0.66 0.59 0.61 0.61 0.49 0.36 0.29 0.29 0.30 0.31 0.33 0.33 0.35", "LAK, whole hole": "0.00 0.00 0.00 0.00 0.05 0.22 0.30 0.21 0.27 0.40 0.56 0.75 0.79 0.66 0.64 0.73 0.82 0.80 0.77 0.81 0.82 0.77 0.72 0.62 0.52 0.43 0.41 0.44 0.50 0.50 0.45 0.45 0.41 0.31 0.25 0.23 0.24 0.26 0.29 0.31 0.31"}, "peaks_in_eV_(and_Mb)": {"r²SCAN, whole hole": "531.0 (0.31), 533.9 (0.84), 536.2 (0.85), 537.8 (0.85), 542.1 (0.53)", "r²SCAN, half a hole": "533.7 (0.80), 535.9 (0.94), 538.5 (1.01), 541.7 (0.68), 543.3 (0.62)", "LAK, whole hole": "530.9 (0.31), 533.8 (0.81), 536.1 (0.83), 537.8 (0.83), 542.2 (0.51)"}, "edge_eV": {"r²SCAN, whole hole": 530.74, "r²SCAN, half a hole": 530.57, "LAK, whole hole": 530.58}, "mean_energy_eV": {"r²SCAN, whole hole": 538.39, "r²SCAN, half a hole": 538.57, "LAK, whole hole": 538.36}}, "change_from_the_perfect_film_eV": {"edge": {"r²SCAN, whole hole": -1.44, "r²SCAN, half a hole": -1.53, "LAK, whole hole": -1.57}, "mean energy": {"r²SCAN, whole hole": 0.17, "r²SCAN, half a hole": 0.06, "LAK, whole hole": 0.17}}, "run_times": ["r²SCAN ground state, with core levels and field gradients, in VASP, 2 runs (167 to 168 atoms): 614 to 627 s each on 16 vCPUs (AMD EPYC).", "r²SCAN single point with a core hole, and its absorption at that density, in VASP, 2 runs (167 to 168 atoms): 1,684 to 2,339 s each on 16 vCPUs (AMD EPYC).", "r²SCAN single point with half a core hole, and its absorption at that density, in VASP, 2 runs (167 to 168 atoms): 2,302 to 2,784 s each on 16 vCPUs (Intel Xeon).", "LAK single point with a core hole, and its absorption at that density, in VASP, 2 runs (167 to 168 atoms): 2,333 to 8,050 s each on 16 vCPUs (AMD EPYC).", "LAK ground state, with core levels and field gradients, in VASP, 2 runs (167 to 168 atoms): 633 to 776 s each on 16 vCPUs (AMD EPYC, Intel Xeon)."]}